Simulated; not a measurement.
{"formula": "CrP", "space_group": "P-6m2", "property": "plasma frequency and Fermi velocity", "method": {"name": "r²SCAN", "program": "The DFT code and BoltzTraP2 26.3.1", "known_error": "In our tests on 28 metals, its plasma frequencies missed the measured ones by 13% in the median and were mostly too high, most of all in the magnets Fe and FeSn, at 1.7 and 2.6 times the measured."}, "notes": ["BoltzTraP2 interpolated the bands from 576 irreducible k-points. The sums over the Fermi surface are at 300 K, without spin–orbit coupling. The plasma frequency is Drude's, unscreened. All electrons are taken to have one mean free path λ, which isn't calculated. Correlations that make electrons heavier are left out.", "The remaining notes are on the crystal's structure and ground state.", "r²SCAN puts the magnetic metals Cr, Fe and Co too low in energy beside many of their compounds, so one that has been made can seem unstable, most of all where that element is among its competing phases."], "caution": "The crystal's structure or ground state is in some doubt; see the notes after the results.", "values": {"plasma_frequency_eV": 4.36, "rms_fermi_velocity_1e5_m_per_s": 4.36, "resistivity_times_mean_free_path_1e-16_ohm_m2": 11.6, "lowest_plasma_frequency_eV": 4.25, "highest_plasma_frequency_eV": 4.58, "resistivity_times_mean_free_path_along_best_axis_1e-16_ohm_m2": 10.9, "resistivity_times_mean_free_path_along_worst_axis_1e-16_ohm_m2": 12.0}, "structure": {"cell": {"a": 3.063, "c": 2.976}, "sites": [["Cr", "1a", 0, 0, 0], ["P", "1d", "1/3", "2/3", 0.5]], "relaxed_in": "r²SCAN", "starting_structure": "a calculated one from the Open Quantum Materials Database"}, "ground_state": {"method": "r²SCAN", "program": "dft", "energy_above_hull_meV_per_atom": 180, "magnetic_order": "none"}, "notes_on_the_results": {"notes": ["The plasma frequency is 4.25 eV in the ab plane and 4.58 along c, with a root mean square of 4.36. On their own k-mesh, these sums have 0.46 states per eV and atom at the Fermi level.", "The resistivity times λ is 12.0 × 10⁻¹⁶ Ω m² in the ab plane and 10.9 along c, with a harmonic mean of 11.6.", "The remaining notes are on the crystal's structure and ground state.", "The crystal lies 180 meV per atom above another structure of this formula, one from the Materials Project in space group Pnma."]}, "run_times": {"this_property": ["r²SCAN single point with band energies, 3 runs (2 atoms, 13×13×13 k-mesh): from 7 s (bands at 243 k-points) to 8 s (bands at 320 k-points) on 4 vCPUs (Intel Xeon), summing to 23 s.", "BoltzTraP2, band interpolation and Boltzmann transport, 2 runs (2 atoms, 3 bands): 7 s (243 irreducible k-points) and 7 s (576 irreducible k-points) on 4 vCPUs (Intel Xeon).", "Together these used 2.5 vCPU-minutes."]}}